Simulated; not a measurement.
{"material": "amorphous Al₀.₅Sm₀.₅O₁.₀₉N₀.₂₇ on Si", "family": "amorphous insulators on silicon, germanium and other cubic channels", "design": {"channel": "Si", "host": "Sm", "guest": "Al", "share": 0.5, "nitrogen": 0.2}, "what": "one periodic stack of amorphous Al₀.₅Sm₀.₅O₁.₀₉N₀.₂₇ and Si(001), with two interfaces", "formula": "Al26Sm26N18O67Si88", "method": "A stack is periodic, with two abrupt interfaces on Si(001), and has no native oxide, interlayer, hydrogen or fixed charge. The insulator has just enough extra anions to take the electrons of the faces' cut bonds. The insulator was melted and quenched between the faces by the learned potential PET-MAD, with every mass set to 25 u, under restraints that keep the channel whole, its back bonds free of anions, the anions apart and the film unpolarised. Then r²SCAN relaxed it for up to about eight steps at one k-point, with the channel's inner planes held, and lined up the two sides by the potentials at their atoms. The insulator's edges are medians over 6 cells of the glass alone, which PET-MAD quenched and r²SCAN relaxed. They are from PBE0 with 1/ε∞ of exact exchange, in one snapshot of PET-MAD's zero-point and 300 K vibrations. The channel's edges are HSE06's at r²SCAN's lattice, with the valence edge raised as spin–orbit coupling raises r²SCAN's. The code is our DFT code, but for the channel's lattice and spin–orbit shift and the glass's ε∞, which are VASP's.", "check_against_measurements": {"summary": "This method failed its check, against internal photoemission from one group on 12 channels and photoemission from seven groups on silicon. Between channels, a change in the insulator's conduction edge over the channel's valence edge was 0.68 eV off (root mean square), where 0.5 was allowed and predicting no change gives 0.70. A change of insulator was 0.69 eV off for electrons, against 0.64, and 0.87 for holes, against 0.92. Without silica, both were about twice as far off as predicting no change. Against internal photoemission, the conduction edges of insulators other than silica lay 0.5 eV too low on silicon, on average, and 0.5 eV too high on germanium. Barriers for holes were 0.7 eV too high on average, and Al₂O₃'s and HfO₂'s on silicon 0.9 to 2.3 eV too high. Nine of the alloy channels weren't compared, SiGe among them. The channel's gap, which the barrier for electrons subtracts, is unchecked, as are the density, the permittivity and the bonds.", "properties": {}}, "known_limit": "Where our DFT code holds a lanthanide's 4f shell in the core, it uses pslibrary's PAW files with an added f projector. That projector was set by agreement with VASP, so a repeat in VASP isn't wholly independent.", "caveats": ["The potential feels no long-range field, and it sets where the ions near the interface end up, and so the interface's dipole. Melting eight pairs again in r²SCAN moved their mean barriers by up to 0.7 eV, and the standard errors leave that out.", "A stack has a gap if r²SCAN gives it over 0.3 eV at its one k-point. The others are averaged in, and the mean is unsound if they are the majority.", "The learned potential treated Sm as Y. DFT has Sm with its 4f shell in the core, so the edges leave out any 4f levels.", "By our own rule, a cell is partly crystallised if its cations' strongest Bragg peak is over half a perfect crystal's. Glassy ones have 0.15 to 0.4 of it, and some lie between.", "The hybrid's gaps of these glasses can miss those of real films by about 2 eV either way. Silica's is 9.9 eV against a measured 8.9 (Afanas'ev and Stesmans, 2000)."], "against_photoemission": "This very pair wasn't compared. In the check's Al₂O₃ on Si, the insulator's conduction edge over the channel's valence edge is 1.37 eV below the median of 4 series of measurements (whose values span 0.6 eV), and the barrier for holes is 1.87 eV above the median of 6 series of measurements (whose values span 1.0 eV). In the check's Al₂Hf₂O₇ on Si, the insulator's conduction edge over the channel's valence edge is 0.76 eV below one group's measured value, and the barrier for holes is 1.77 eV above one group's measured value. In the check's AlLaO₃ on Si, the insulator's conduction edge over the channel's valence edge is within 0.1 eV of one group's measured value, and the barrier for holes is 0.36 eV above what follows from that group's gap of the insulator. Nitrogen moves the valence edge, and this design may miss by another amount.", "this_stack": {"electron_barrier_ev": 1.362, "hole_barrier_ev": 2.186, "r2scan_gap_at_one_k_point_ev": 0.667}, "mean_of_all_stacks": {"electron_barrier_ev": 1.303, "hole_barrier_ev": 2.246, "percent_with_a_gap": 70.0}, "partly_crystallised": false, "strongest_bragg_peak_of_the_cations": 0.183, "mean_atom_of_the_channel_faces": {"bonds_to_insulator_anions": 2.0, "bonds_to_insulator_cations": 0.062, "bonds_along_the_face": 0.0, "share_with_under_four_bonds": 0.0}, "largest_force_left_ev_angstrom": 0.079, "quench_ps": 13.8, "structure_from_learned_potential": {"lattice_angstrom": [[10.88, 0.0, 0.0], [0.0, 10.88, 0.0], [0.0, 0.0, 31.989]], "sites_fractional": [["Si", 0.9624, 0.0009, 0.4295], ["Si", 0.2659, 0.2661, 0.4285], ["Si", 0.986, 0.471, 0.4258], ["Si", 0.2633, 0.7836, 0.4278], ["Si", 0.4905, 0.9772, 0.4255], ["Si", 0.7639, 0.2797, 0.4279], ["Si", 0.4747, 0.458, 0.4381], ["Si", 0.7869, 0.7704, 0.4279], ["Si", 0.1258, 0.3663, 0.383], ["Si", 0.3803, 0.1265, 0.3852], ["Si", 0.1232, 0.892, 0.3847], ["Si", 0.3777, 0.62, 0.3927], ["Si", 0.6178, 0.3822, 0.3859], ["Si", 0.8604, 0.1295, 0.3833], ["Si", 0.6267, 0.8613, 0.3852], ["Si", 0.8853, 0.6262, 0.3834], ["Si", 0.9969, 0.2465, 0.3406], ["Si", 0.2531, 0.0064, 0.3407], ["Si", 0.0053, 0.7549, 0.341], ["Si", 0.2508, 0.5027, 0.3437], ["Si", 0.5036, 0.2511, 0.3414], ["Si", 0.7435, 0.9959, 0.3412], ["Si", 0.4958, 0.7415, 0.3431], ["Si", 0.7491, 0.5033, 0.342], ["Si", 0.125, 0.125, 0.2976], ["Si", 0.375, 0.375, 0.2976], ["Si", 0.125, 0.625, 0.2976], ["Si", 0.375, 0.875, 0.2976], ["Si", 0.625, 0.125, 0.2976], ["Si", 0.875, 0.375, 0.2976], ["Si", 0.625, 0.625, 0.2976], ["Si", 0.875, 0.875, 0.2976], ["Si", 0.0, 0.0, 0.2551], ["Si", 0.25, 0.25, 0.2551], ["Si", 0.0, 0.5, 0.2551], ["Si", 0.25, 0.75, 0.2551], ["Si", 0.5, 0.0, 0.2551], ["Si", 0.75, 0.25, 0.2551], ["Si", 0.5, 0.5, 0.2551], ["Si", 0.75, 0.75, 0.2551], ["Si", 0.125, 0.375, 0.2126], ["Si", 0.375, 0.125, 0.2126], ["Si", 0.125, 0.875, 0.2126], ["Si", 0.375, 0.625, 0.2126], ["Si", 0.625, 0.375, 0.2126], ["Si", 0.875, 0.125, 0.2126], ["Si", 0.625, 0.875, 0.2126], ["Si", 0.875, 0.625, 0.2126], ["Si", 0.0, 0.25, 0.1701], ["Si", 0.25, 0.0, 0.1701], ["Si", 0.0, 0.75, 0.1701], ["Si", 0.25, 0.5, 0.1701], ["Si", 0.5, 0.25, 0.1701], ["Si", 0.75, 0.0, 0.1701], ["Si", 0.5, 0.75, 0.1701], ["Si", 0.75, 0.5, 0.1701], ["Si", 0.125, 0.125, 0.1275], ["Si", 0.375, 0.375, 0.1275], ["Si", 0.125, 0.625, 0.1275], ["Si", 0.375, 0.875, 0.1275], ["Si", 0.625, 0.125, 0.1275], ["Si", 0.875, 0.375, 0.1275], ["Si", 0.625, 0.625, 0.1275], ["Si", 0.875, 0.875, 0.1275], ["Si", 0.9986, 0.0008, 0.0842], ["Si", 0.2518, 0.2506, 0.0837], ["Si", 0.9999, 0.5007, 0.0876], ["Si", 0.2516, 0.7482, 0.0855], ["Si", 0.4975, 0.0057, 0.0826], ["Si", 0.7523, 0.2484, 0.0871], ["Si", 0.4985, 0.5025, 0.0845], ["Si", 0.7464, 0.7551, 0.083], ["Si", 0.1197, 0.3773, 0.0446], ["Si", 0.3864, 0.1441, 0.0378], ["Si", 0.1326, 0.8792, 0.0439], ["Si", 0.3663, 0.6192, 0.0405], ["Si", 0.6402, 0.3848, 0.0471], ["Si", 0.8696, 0.1261, 0.042], ["Si", 0.6177, 0.8794, 0.0368], ["Si", 0.8835, 0.6288, 0.0457], ["Si", 0.9789, 0.2723, 0.0022], ["Si", 0.2707, 0.9946, 0.0017], ["Si", 0.021, 0.7372, 0.0026], ["Si", 0.2161, 0.5135, 0.9983], ["Si", 0.5392, 0.274, 0.9966], ["Si", 0.721, 0.042, 0.995], ["Si", 0.4663, 0.758, 0.9964], ["Si", 0.7805, 0.4876, 0.0027], ["N", 0.1676, 0.9449, 0.6166], ["Sm", 0.1644, 0.5124, 0.7159], ["O", 0.4644, 0.1409, 0.8223], ["O", 0.007, 0.5895, 0.7648], ["O", 0.0929, 0.4202, 0.6523], ["N", 0.5728, 0.822, 0.5345], ["N", 0.9153, 0.2337, 0.8014], ["Al", 0.8023, 0.1561, 0.8363], ["O", 0.6165, 0.077, 0.5473], ["Al", 0.8588, 0.5511, 0.7395], ["O", 0.7674, 0.72, 0.603], ["O", 0.4597, 0.968, 0.9002], ["O", 0.5525, 0.5812, 0.5783], ["O", 0.2099, 0.2787, 0.5753], ["N", 0.1753, 0.0801, 0.7724], ["Sm", 0.4805, 0.7782, 0.8709], ["O", 0.1246, 0.6318, 0.9839], ["O", 0.8593, 0.234, 0.5528], ["N", 0.0448, 0.9015, 0.8814], ["O", 0.5659, 0.5237, 0.8837], ["Sm", 0.3957, 0.0412, 0.7706], ["N", 0.1365, 0.8153, 0.802], ["O", 0.5162, 0.3809, 0.9618], ["Al", 0.8806, 0.2131, 0.7449], ["O", 0.1982, 0.194, 0.4682], ["O", 0.3633, 0.011, 0.5286], ["Al", 0.3197, 0.9234, 0.9263], ["O", 0.8436, 0.4834, 0.8208], ["O", 0.8795, 0.3788, 0.9901], ["O", 0.9809, 0.0811, 0.4742], ["O", 0.4917, 0.1418, 0.7187], ["O", 0.0186, 0.423, 0.5646], ["O", 0.9749, 0.7427, 0.6309], ["Sm", 0.0737, 0.1183, 0.8381], ["O", 0.0391, 0.5217, 0.47], ["Al", 0.0181, 0.7487, 0.6861], ["O", 0.0376, 0.2114, 0.9607], ["Sm", 0.2079, 0.999, 0.4851], ["Al", 0.4029, 0.0944, 0.8699], ["O", 0.2384, 0.1858, 0.6924], ["Al", 0.0166, 0.6986, 0.8087], ["O", 0.1791, 0.7866, 0.472], ["O", 0.6078, 0.3241, 0.5639], ["Sm", 0.6299, 0.0408, 0.6877], ["Al", 0.6271, 0.4489, 0.6008], ["Al", 0.1557, 0.2175, 0.74], ["O", 0.3529, 0.4467, 0.7106], ["O", 0.1237, 0.2927, 0.8658], ["Al", 0.4086, 0.5502, 0.6062], ["O", 0.6253, 0.1535, 0.9826], ["Sm", 0.5073, 0.3436, 0.8449], ["N", 0.2791, 0.7857, 0.8963], ["Al", 0.2886, 0.7645, 0.783], ["O", 0.8712, 0.7695, 0.8179], ["Sm", 0.1719, 0.7349, 0.6045], ["N", 0.3525, 0.374, 0.4482], ["Al", 0.4219, 0.5288, 0.7521], ["O", 0.253, 0.5317, 0.5937], ["Sm", 0.7842, 0.0461, 0.5025], ["O", 0.1203, 0.0737, 0.5423], ["Sm", 0.0968, 0.7036, 0.9103], ["O", 0.3857, 0.7058, 0.6224], ["O", 0.7019, 0.7692, 0.8919], ["O", 0.3952, 0.2383, 0.8946], ["O", 0.7942, 0.0862, 0.727], ["O", 0.9089, 0.6126, 0.6887], ["O", 0.6919, 0.2766, 0.8312], ["Al", 0.2019, 0.8807, 0.8534], ["O", 0.6231, 0.8876, 0.7405], ["Sm", 0.9229, 0.3218, 0.6614], ["Al", 0.1325, 0.922, 0.7567], ["O", 0.5111, 0.6879, 0.9532], ["O", 0.2437, 0.4409, 0.9557], ["O", 0.7651, 0.4718, 0.5296], ["Sm", 0.8394, 0.9045, 0.868], ["Sm", 0.0452, 0.4212, 0.8191], ["O", 0.1725, 0.6953, 0.6778], ["Al", 0.6063, 0.7326, 0.7577], ["O", 0.7072, 0.1526, 0.6265], ["N", 0.7954, 0.4565, 0.6186], ["Sm", 0.3871, 0.7821, 0.6854], ["N", 0.2198, 0.0362, 0.9536], ["Al", 0.5878, 0.1786, 0.5883], ["O", 0.2499, 0.0391, 0.8636], ["Al", 0.8596, 0.4008, 0.566], ["Sm", 0.0022, 0.008, 0.9407], ["Sm", 0.0717, 0.26, 0.52], ["O", 0.892, 0.1054, 0.8796], ["O", 0.0103, 0.2089, 0.713], ["O", 0.7846, 0.98, 0.9541], ["Sm", 0.9922, 0.7066, 0.4864], ["O", 0.4928, 0.4336, 0.634], ["Sm", 0.4082, 0.2792, 0.6769], ["Al", 0.5181, 0.9696, 0.5196], ["O", 0.5278, 0.8943, 0.6562], ["Al", 0.6539, 0.3652, 0.5087], ["O", 0.7837, 0.6846, 0.4709], ["O", 0.4933, 0.661, 0.7273], ["O", 0.367, 0.8941, 0.4435], ["Al", 0.7873, 0.3576, 0.7942], ["N", 0.7224, 0.5585, 0.9614], ["O", 0.0125, 0.7438, 0.5525], ["O", 0.7677, 0.009, 0.8161], ["Al", 0.573, 0.5222, 0.9391], ["O", 0.2878, 0.6118, 0.7682], ["N", 0.9796, 0.1433, 0.626], ["Sm", 0.2927, 0.0976, 0.5847], ["O", 0.7159, 0.2407, 0.4765], ["N", 0.0081, 0.8859, 0.7186], ["O", 0.2911, 0.8718, 0.7383], ["Al", 0.8394, 0.1226, 0.5955], ["Al", 0.8513, 0.613, 0.635], ["O", 0.3712, 0.8751, 0.9822], ["O", 0.151, 0.363, 0.7631], ["O", 0.3718, 0.8605, 0.8177], ["Al", 0.8948, 0.8093, 0.584], ["Sm", 0.6353, 0.6369, 0.5121], ["O", 0.4553, 0.1639, 0.6191], ["Sm", 0.0887, 0.0483, 0.6742], ["O", 0.0569, 0.6035, 0.8521], ["N", 0.9574, 0.7944, 0.9588], ["N", 0.8758, 0.8847, 0.4514], ["Sm", 0.2191, 0.2632, 0.9253], ["O", 0.5015, 0.4511, 0.7902], ["O", 0.8825, 0.3674, 0.4405], ["N", 0.8212, 0.3805, 0.7364], ["O", 0.5665, 0.0144, 0.4682], ["Sm", 0.7481, 0.7609, 0.9579], ["Al", 0.1472, 0.4099, 0.5989], ["Sm", 0.7202, 0.6221, 0.8419], ["O", 0.5762, 0.721, 0.8118], ["N", 0.8778, 0.9707, 0.5706], ["Sm", 0.5721, 0.7851, 0.5993], ["Al", 0.0393, 0.0199, 0.5863], ["O", 0.7522, 0.6661, 0.7536], ["Sm", 0.8176, 0.9031, 0.7603], ["N", 0.5594, 0.4761, 0.4814]]}, "structure_after_r2scan": {"lattice_angstrom": [[10.88, 0.0, 0.0], [0.0, 10.88, 0.0], [0.0, 0.0, 31.989]], "sites_fractional": [["Si", 0.9648, 0.9968, 0.4254], ["Si", 0.2684, 0.2587, 0.4235], ["Si", 0.9909, 0.4581, 0.4218], ["Si", 0.2634, 0.7801, 0.4244], ["Si", 0.4907, 0.9724, 0.4235], ["Si", 0.7613, 0.2732, 0.424], ["Si", 0.4735, 0.4568, 0.4324], ["Si", 0.7916, 0.7656, 0.4251], ["Si", 0.1281, 0.3569, 0.3792], ["Si", 0.3859, 0.1216, 0.383], ["Si", 0.1246, 0.8915, 0.383], ["Si", 0.3768, 0.6196, 0.3905], ["Si", 0.6184, 0.3803, 0.3832], ["Si", 0.8596, 0.1244, 0.3808], ["Si", 0.6273, 0.8552, 0.3843], ["Si", 0.8908, 0.6223, 0.3822], ["Si", 0.9934, 0.244, 0.3385], ["Si", 0.2543, 0.0059, 0.3396], ["Si", 0.0065, 0.7544, 0.34], ["Si", 0.2504, 0.5009, 0.3424], ["Si", 0.5042, 0.2502, 0.3397], ["Si", 0.7412, 0.9922, 0.3401], ["Si", 0.4938, 0.7409, 0.3416], ["Si", 0.7509, 0.502, 0.3411], ["Si", 0.125, 0.125, 0.2976], ["Si", 0.375, 0.375, 0.2976], ["Si", 0.125, 0.625, 0.2976], ["Si", 0.375, 0.875, 0.2976], ["Si", 0.625, 0.125, 0.2976], ["Si", 0.875, 0.375, 0.2976], ["Si", 0.625, 0.625, 0.2976], ["Si", 0.875, 0.875, 0.2976], ["Si", 0.0, 0.0, 0.2551], ["Si", 0.25, 0.25, 0.2551], ["Si", 0.0, 0.5, 0.2551], ["Si", 0.25, 0.75, 0.2551], ["Si", 0.5, 0.0, 0.2551], ["Si", 0.75, 0.25, 0.2551], ["Si", 0.5, 0.5, 0.2551], ["Si", 0.75, 0.75, 0.2551], ["Si", 0.125, 0.375, 0.2126], ["Si", 0.375, 0.125, 0.2126], ["Si", 0.125, 0.875, 0.2126], ["Si", 0.375, 0.625, 0.2126], ["Si", 0.625, 0.375, 0.2126], ["Si", 0.875, 0.125, 0.2126], ["Si", 0.625, 0.875, 0.2126], ["Si", 0.875, 0.625, 0.2126], ["Si", 0.0, 0.25, 0.1701], ["Si", 0.25, 0.0, 0.1701], ["Si", 0.0, 0.75, 0.1701], ["Si", 0.25, 0.5, 0.1701], ["Si", 0.5, 0.25, 0.1701], ["Si", 0.75, 0.0, 0.1701], ["Si", 0.5, 0.75, 0.1701], ["Si", 0.75, 0.5, 0.1701], ["Si", 0.125, 0.125, 0.1275], ["Si", 0.375, 0.375, 0.1275], ["Si", 0.125, 0.625, 0.1275], ["Si", 0.375, 0.875, 0.1275], ["Si", 0.625, 0.125, 0.1275], ["Si", 0.875, 0.375, 0.1275], ["Si", 0.625, 0.625, 0.1275], ["Si", 0.875, 0.875, 0.1275], ["Si", 0.9969, 0.0026, 0.0843], ["Si", 0.2529, 0.2484, 0.0841], ["Si", 0.9997, 0.5005, 0.0863], ["Si", 0.249, 0.7496, 0.0857], ["Si", 0.4973, 0.0049, 0.0831], ["Si", 0.7521, 0.2488, 0.0866], ["Si", 0.5021, 0.4993, 0.0847], ["Si", 0.7452, 0.7544, 0.0832], ["Si", 0.1223, 0.3722, 0.0442], ["Si", 0.3843, 0.139, 0.0377], ["Si", 0.1292, 0.8817, 0.0436], ["Si", 0.3666, 0.6159, 0.0431], ["Si", 0.6404, 0.3816, 0.0448], ["Si", 0.8675, 0.1254, 0.0411], ["Si", 0.6162, 0.8789, 0.0374], ["Si", 0.8746, 0.6252, 0.044], ["Si", 0.9806, 0.27, 0.0019], ["Si", 0.272, 0.9892, 0.0004], ["Si", 0.0166, 0.7384, 0.004], ["Si", 0.2185, 0.515, 0.0001], ["Si", 0.5337, 0.2638, 0.9975], ["Si", 0.7184, 0.0385, 0.9944], ["Si", 0.4653, 0.7516, 0.9992], ["Si", 0.7795, 0.4783, 0.9975], ["N", 0.1676, 0.9446, 0.6146], ["Sm", 0.1449, 0.4952, 0.71], ["O", 0.4881, 0.1166, 0.8258], ["O", 0.0103, 0.5916, 0.7629], ["O", 0.0795, 0.4191, 0.6449], ["N", 0.5675, 0.8259, 0.5298], ["N", 0.9127, 0.2451, 0.7987], ["Al", 0.8022, 0.1702, 0.8355], ["O", 0.6135, 0.0768, 0.5468], ["Al", 0.8524, 0.5524, 0.7422], ["O", 0.7662, 0.7166, 0.6009], ["O", 0.46, 0.945, 0.9012], ["O", 0.5476, 0.5788, 0.5738], ["O", 0.2035, 0.2859, 0.5692], ["N", 0.1566, 0.0678, 0.768], ["Sm", 0.4857, 0.7418, 0.8724], ["O", 0.1226, 0.6316, 0.9924], ["O", 0.8624, 0.2374, 0.5506], ["N", 0.0343, 0.9302, 0.878], ["O", 0.5431, 0.518, 0.8859], ["Sm", 0.4359, 0.0033, 0.7721], ["N", 0.1394, 0.8028, 0.8054], ["O", 0.4958, 0.3694, 0.9628], ["Al", 0.8872, 0.2128, 0.7423], ["O", 0.2087, 0.1891, 0.4646], ["O", 0.3606, 0.0158, 0.5286], ["Al", 0.3215, 0.9047, 0.9271], ["O", 0.8272, 0.5048, 0.8007], ["O", 0.8884, 0.3793, 0.9862], ["O", 0.9881, 0.0767, 0.4694], ["O", 0.5044, 0.134, 0.7201], ["O", 0.0149, 0.4388, 0.5584], ["O", 0.9674, 0.743, 0.6317], ["Sm", 0.0756, 0.1129, 0.8372], ["O", 0.0477, 0.4891, 0.468], ["Al", 0.0137, 0.7366, 0.6868], ["O", 0.0445, 0.2092, 0.9614], ["Sm", 0.2001, 0.9917, 0.485], ["Al", 0.4077, 0.0713, 0.8704], ["O", 0.2468, 0.1895, 0.6907], ["Al", 0.0084, 0.6957, 0.809], ["O", 0.1804, 0.77, 0.4681], ["O", 0.6048, 0.3241, 0.5598], ["Sm", 0.6344, 0.043, 0.6817], ["Al", 0.6258, 0.4497, 0.5965], ["Al", 0.1643, 0.2092, 0.739], ["O", 0.3459, 0.4729, 0.7025], ["O", 0.1351, 0.2964, 0.8664], ["Al", 0.4071, 0.5457, 0.6034], ["O", 0.6228, 0.1494, 0.9802], ["Sm", 0.4973, 0.3289, 0.8424], ["N", 0.2638, 0.7723, 0.8971], ["Al", 0.2882, 0.7461, 0.7858], ["O", 0.869, 0.7734, 0.8187], ["Sm", 0.1714, 0.7325, 0.6044], ["N", 0.3435, 0.3821, 0.4365], ["Al", 0.406, 0.5147, 0.7524], ["O", 0.2537, 0.5289, 0.5892], ["Sm", 0.7839, 0.0349, 0.4996], ["O", 0.1135, 0.0769, 0.541], ["Sm", 0.1079, 0.6509, 0.9166], ["O", 0.3862, 0.6992, 0.6208], ["O", 0.6989, 0.7625, 0.8962], ["O", 0.3939, 0.2166, 0.8936], ["O", 0.8084, 0.0846, 0.7212], ["O", 0.9121, 0.5963, 0.6871], ["O", 0.6972, 0.2982, 0.8309], ["Al", 0.1803, 0.8706, 0.8577], ["O", 0.6026, 0.8807, 0.75], ["Sm", 0.9023, 0.3168, 0.6586], ["Al", 0.1337, 0.9059, 0.7577], ["O", 0.5072, 0.6734, 0.9571], ["O", 0.2317, 0.4737, 0.9508], ["O", 0.7644, 0.4681, 0.5238], ["Sm", 0.823, 0.9168, 0.8695], ["Sm", 0.0507, 0.4155, 0.8153], ["O", 0.168, 0.6872, 0.6766], ["Al", 0.6108, 0.7185, 0.7648], ["O", 0.7142, 0.164, 0.6228], ["N", 0.7912, 0.46, 0.6133], ["Sm", 0.3915, 0.7522, 0.6891], ["N", 0.2277, 0.0281, 0.9514], ["Al", 0.5895, 0.1825, 0.5867], ["O", 0.2619, 0.0149, 0.8554], ["Al", 0.8584, 0.4047, 0.562], ["Sm", 0.0071, 0.0016, 0.9426], ["Sm", 0.0704, 0.2707, 0.5128], ["O", 0.8798, 0.1239, 0.8801], ["O", 0.0196, 0.2242, 0.7113], ["O", 0.7814, 0.9732, 0.954], ["Sm", 0.996, 0.6791, 0.4868], ["O", 0.4956, 0.4324, 0.6306], ["Sm", 0.4221, 0.2864, 0.6816], ["Al", 0.5132, 0.9759, 0.5179], ["O", 0.5302, 0.8809, 0.6596], ["Al", 0.6527, 0.3595, 0.505], ["O", 0.7871, 0.6794, 0.4677], ["O", 0.4968, 0.6427, 0.7365], ["O", 0.3683, 0.888, 0.4404], ["Al", 0.779, 0.3598, 0.787], ["N", 0.7213, 0.537, 0.9533], ["O", 0.0098, 0.7418, 0.552], ["O", 0.7702, 0.024, 0.8136], ["Al", 0.5594, 0.5105, 0.941], ["O", 0.2788, 0.5916, 0.7741], ["N", 0.9778, 0.1357, 0.6244], ["Sm", 0.2906, 0.1069, 0.5862], ["O", 0.7162, 0.236, 0.4727], ["N", 0.0084, 0.8708, 0.7196], ["O", 0.2876, 0.8519, 0.7404], ["Al", 0.8424, 0.1232, 0.5917], ["Al", 0.8501, 0.61, 0.6339], ["O", 0.3683, 0.8639, 0.9828], ["O", 0.1711, 0.3519, 0.7633], ["O", 0.4056, 0.8181, 0.8132], ["Al", 0.8932, 0.8077, 0.5838], ["Sm", 0.6255, 0.6354, 0.5068], ["O", 0.4672, 0.1622, 0.6216], ["Sm", 0.0856, 0.0406, 0.6763], ["O", 0.0185, 0.5951, 0.8544], ["N", 0.9645, 0.7782, 0.9559], ["N", 0.8754, 0.8833, 0.4465], ["Sm", 0.2283, 0.2683, 0.9281], ["O", 0.4739, 0.3984, 0.7798], ["O", 0.8795, 0.3623, 0.4342], ["N", 0.8152, 0.3736, 0.7299], ["O", 0.5614, 0.0176, 0.4661], ["Sm", 0.7499, 0.7506, 0.9627], ["Al", 0.1403, 0.4148, 0.5936], ["Sm", 0.7494, 0.5923, 0.8583], ["O", 0.6106, 0.675, 0.8178], ["N", 0.8757, 0.9683, 0.5683], ["Sm", 0.5699, 0.7867, 0.5971], ["Al", 0.0388, 0.018, 0.5853], ["O", 0.7565, 0.6857, 0.7432], ["Sm", 0.8173, 0.8964, 0.7592], ["N", 0.5539, 0.4635, 0.4767]]}, "definitions": "The barrier for holes is the channel's valence edge less the insulator's, and that for electrons is the insulator's conduction edge less the channel's. By our own rule, the glass's valence edge passes over one filled level for every 20 anions, which in oxides usually puts it 0.2 to 0.7 eV under the highest, and with nitrogen can put it further. Its conduction edge passes over up to as many empty levels that are spread over fewer than ten atoms.", "run_times": ["r²SCAN and HSE06 on the channel's crystal in our DFT code (8 atoms): 26 s on 16 vCPUs (Intel Xeon).", "melt, quench and vibrations of the glass with PET-MAD, 6 runs (109 atoms): 2,143 to 3,160 s each on 4 vCPUs (AMD EPYC).", "r²SCAN relaxation of the glass in our DFT code, 6 runs (109 atoms): 194 to 460 s each on 16 vCPUs (AMD EPYC, Intel Xeon).", "levels of the glass in our DFT code, once with HSE06 and twice with dielectric-dependent PBE0, 6 runs (109 atoms): 229 to 489 s each on 16 vCPUs (AMD EPYC, Intel Xeon).", "melt and quench of the insulator on the channel with PET-MAD, 10 runs (225 atoms): 534 to 1,779 s each on 16 vCPUs (AMD EPYC, Intel Xeon).", "r²SCAN relaxation of the stack in our DFT code, 10 runs (225 atoms): 132 to 338 s each on 16 vCPUs (AMD EPYC, Intel Xeon)."]}